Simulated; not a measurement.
{"formula": "SrSi2B2O8", "space_group": "Pnma", "property": "Seebeck coefficient against doping and temperature", "of": {"carriers": "holes"}, "method": {"name": "Boltzmann equation at a constant relaxation time, on r²SCAN's bands with spin–orbit coupling", "program": "The DFT code and BoltzTraP2 26.3.1", "known_error": "In our only tests with gaps over 1 eV in r²SCAN, on three oxides and TiCoSb, whose gaps reach 2.2 eV, it fell short of all 14 measured coefficients, typically by a third. Our checks add no k-points between the lines that a note describes, so a value can occasionally be off by several times what they show, above all where many bands cross near an edge, as in a supercell."}, "notes": ["Each mass is that of one parabolic band with as many holes and the same conductivity or Seebeck coefficient.", "The values without an axis are for grains of all orientations side by side.", "While one sign of carrier conducts, the coefficient depends on how the relaxation time changes with energy, and not on its length. The second set of values has scattering in proportion to the density of states, which in doped crystals missed measurements by more, nearly always falling short, and sometimes had the wrong sign.", "Doping only moves the Fermi level in the static crystal's bands, which is crude at 10²¹ per cm³. Phonon drag and polarons are left out, and whether the crystal can be so doped or so heated isn't calculated.", "The remaining notes are on the crystal's structure and ground state.", "The gap in r²SCAN is typically 20 to 30% too narrow, by our tests."], "caution": "Some of these results are doubtful; see the notes after them.", "structure": {"cell": {"a": 8.154, "b": 7.93, "c": 8.94}, "sites": [["Sr", "4c", 0.1127, 0.25, 0.0786], ["Si", "8d", 0.0611, 0.059, 0.6914], ["B", "8d", 0.235, 0.0819, 0.4158], ["O", "4c", 0.3048, 0.25, 0.4124], ["O", "4c", 0.4924, 0.25, 0.8268], ["O", "8d", 0.0895, 0.0726, 0.3213], ["O", "8d", 0.1344, 0.0359, 0.8594], ["O", "8d", 0.2007, 0.0176, 0.568]], "relaxed_in": "r²SCAN", "starting_structure": "a measured one from the Crystallography Open Database"}, "values": {"net_doping_per_cm3": [1e+18, 1e+19, 1e+20, 1e+21], "seebeck_coefficient_microvolt_per_K": {"300 K": [813, 615, 416, 217], "600 K": [858, 659, 461, 261], "900 K": [875, 677, 478, 278]}, "seebeck_coefficient_with_scattering_by_density_of_states_microvolt_per_K": {"300 K": [862, 664, 466, 273], "600 K": [906, 708, 509, 308], "900 K": [910, 712, 513, 311]}, "seebeck_coefficient_by_axis_microvolt_per_K": {"a": {"300 K": [765, 566, 367, 161], "600 K": [null, null, null, null], "900 K": [null, null, null, null]}, "b": {"300 K": [849, 651, 452, 252], "600 K": [883, 685, 486, 285], "900 K": [890, 691, 492, 291]}, "c": {"300 K": [null, null, null, null], "600 K": [null, null, null, null], "900 K": [null, null, null, null]}}, "conductivity_over_relaxation_time_1e18_per_ohm_m_s": {"300 K": [0.0014, 0.014, 0.14, 1.4], "600 K": [0.0012, 0.012, 0.12, 1.2], "900 K": [0.0012, 0.012, 0.12, 1.2]}, "conductivity_over_relaxation_time_by_axis_1e18_per_ohm_m_s": {"a": {"300 K": [0.0016, 0.016, 0.16, 1.4], "600 K": [null, null, null, null], "900 K": [null, null, null, null]}, "b": {"300 K": [0.0024, 0.024, 0.24, 2.4], "600 K": [0.0027, 0.027, 0.27, 2.7], "900 K": [0.0028, 0.028, 0.28, 2.8]}, "c": {"300 K": [null, null, null, null], "600 K": [null, null, null, null], "900 K": [null, null, null, null]}}, "fermi_level_below_the_valence_band_top_eV": {"300 K": [-0.2, -0.14, -0.08, -0.02], "600 K": [-0.43, -0.31, -0.19, -0.07], "900 K": [-0.67, -0.49, -0.31, -0.12]}, "conductivity_mass_in_electron_masses": {"300 K": [19, 19, 20, 21], "600 K": [23, 23, 23, 23], "900 K": [24, 24, 24, 24]}, "seebeck_mass_in_electron_masses": {"300 K": [12, 12, 12, 11], "600 K": [8.4, 8.4, 8.4, 8.0], "900 K": [6.4, 6.4, 6.4, 6.1]}, "highest_power_factor_over_relaxation_time_1e10_W_per_m_K2_s": {"300 K": 6.5, "600 K": 8.4, "900 K": 9.0}, "doping_at_that_power_factor_per_cm3": {"300 K": 1e+21, "600 K": 1e+21, "900 K": 1e+21}, "seebeck_coefficient_at_that_power_factor_microvolt_per_K": {"300 K": 217, "600 K": 261, "900 K": 278}, "gap_of_these_bands_eV": 6.27}, "ground_state": {"method": "r²SCAN", "program": "dft", "energy_above_hull_meV_per_atom": 0, "magnetic_order": "none"}, "notes_on_the_results": {"notes": ["The holes are so heavy that they may hop rather than move in bands, which the calculation assumes.", "The bands have a gap of 6.27 eV, against a gap of 6.27 eV without spin–orbit coupling.", "Within 0.3 eV of their top, the valence bands have maxima at the zone-boundary point k = (0, 0, 0.5) (one valley, shared by 2 bands), at the zone-boundary point k = (0, 0.5, 0.5) (one valley, shared by 2 bands, 0.05 eV lower) and at the zone-boundary point k = (0, 0, 0.5) (one valley, 0.29 eV lower). Here k is in the reciprocal axes of the conventional cell. Valleys with a barrier of under 15 meV between them count as one. Where two bands cross, the interpolation can make the crossing look like a valley.", "The sums count the calculated bands' states within 1.2 eV of the band edges, with BoltzTraP2's limit on the Fermi function's argument (fd._FD_XMAX) set to 60. For the second set, our script finds the mean squared velocity at each energy in bins of 0.005 meV, on up to eight randomly shifted k-meshes.", "BoltzTraP2 interpolated the bands from 247 k-points that symmetry leaves distinct, and misses further points near the edges by about 1 meV. The crystal's lattice planes lie up to 8.9 Å apart, so each k-point near a band edge was put on a line of 12 across the zone, at right angles to those planes. As a check, the sums were repeated with lines of half as many, and with a Fourier series that is smoother from one line to the next, each time with other random shifts. That changes the given tables of Seebeck coefficients and conductivities by 5% or less, with a coefficient's size taken as at least 86 μV/K and at most 500. Any that it changes by over 5%, or doesn't give, is null, as is an axis's coefficient wherever its conductivity is. So is any mass or power factor that rests on one, or itself changes by over 10%, or whose best doping isn't settled.", "The highest power factor is sought among the dopings of 10¹⁷ to 10²¹ per cm³ that give the coefficient the carriers' own sign, and leave the Fermi level within 0.5 eV of the gap. At 300, 600 and 900 K it is still rising at one of those limits."]}, "run_times": {"this_property": ["r²SCAN+SOC single point with band energies, 3 runs (52 atoms, 3×3×3 k-mesh): from 78 s (bands at 20 k-points) to 2.9 min (bands at 73 k-points) on 16 vCPUs (Intel Xeon), summing to 6.1 min.", "r²SCAN+SOC single point with band energies, 2 runs (52 atoms, 3×3×3 k-mesh): 5.8 min (bands at 81 k-points) and 6.6 min (bands at 82 k-points) on 16 vCPUs (Intel Xeon).", "BoltzTraP2, band interpolation and Boltzmann transport, 3 runs (52 atoms, 24 bands): from 13 s to 26 s (both of those: 247 irreducible k-points) on 4 vCPUs (AMD EPYC), summing to 54 s.", "BoltzTraP2, band interpolation and search for valleys (52 atoms, 24 bands, 90 irreducible k-points): 2 s on 4 vCPUs (AMD EPYC).", "Together these used 5.0 vCPU-hours."]}}